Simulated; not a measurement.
{"formula": "NbSbO4", "space_group": "Pna2_1", "property": "point defect", "of": {"defect": "Te on Sb's site"}, "method": {"name": "HSE06 supercell at one k-point, with the atoms held where r²SCAN left them after a search in PBEsol, and corrected for its size", "program": "VASP 6.6.1, with our DFT code for the band gap and the permittivities, and pydefect 0.10.1 for the correction"}, "notes": ["Charges from +1 to −1 were calculated, in a supercell of 96 atoms whose images lie 11.1 Å apart. There, at one mean-value k-point, away from Γ, VASP relaxed eleven defect structures with PBEsol, and then, with r²SCAN, the best at each charge that the defect held. A relaxation stops, often at its first step in the second functional, once it is predicted to gain under 4 meV more in the first or 8 meV in the second, and that gain is counted. One that runs out of steps may have up to 50 meV left. The size correction (after Kumagai and Oba) uses a static permittivity of 28 to 127 by axis.", "Only the nearest neighbours are listed, so longer bonds may be left out.", "In such a compound of Nb, HSE06's gap may be too wide as well as too narrow, and the levels' depths err with it.", "The remaining notes are on the crystal's structure and ground state.", "The gap in r²SCAN is typically 20 to 30% too narrow, by our tests."], "caution": "Some of these results are doubtful; see the notes after them.", "values": {"host_band_gap_eV": 3.73, "stable_charges": [1, -1], "transition_levels": [{"charges": "+1/-1", "above_valence_band_eV": 2.71, "below_conduction_band_eV": 1.02}]}, "structure": {"cell": {"a": 5.567, "b": 4.93, "c": 11.915}, "sites": [["Nb", "4a", 0.1066, 0.014, 0], ["Sb", "4a", 0.0405, 0.4521, 0.253], ["O", "4a", 0.0768, 0.7025, 0.4361], ["O", "4a", 0.138, 0.2188, 0.5373], ["O", "4a", 0.1474, 0.8343, 0.8359], ["O", "4a", 0.1729, 0.1667, 0.1462]], "relaxed_in": "r²SCAN", "starting_structure": "a measured one from the Crystallography Open Database"}, "ground_state": {"method": "r²SCAN", "program": "our DFT code", "energy_above_hull_meV_per_atom": 0, "magnetic_order": "none"}, "notes_on_the_results": {"notes": ["VASP then ran HSE06 on four of the defect's structures and on the perfect cell, with the atoms held. Those are the states that were stable in r²SCAN or might become so, and the hybrid hasn't tested any other charge. The valence-band top is the perfect cell's highest level, moved by r²SCAN's step from its k-point to the true top, and the gap of 3.7 eV is HSE06's by our DFT code. These values leave out spin–orbit coupling, which narrows the ground state's gap by 0.02 eV.", "As the Fermi level rises through the gap, the defect's charge goes from +1 to −1. (+1/−1) lies 2.71 eV above the valence-band top and 1.02 eV below the conduction-band bottom. It takes more than one electron at once (negative U), and there the charge 0 lies 0.45 eV higher.", "Counting from the valence-band top, the study from r²SCAN's energies, in the same gap, has (+1/−1) at 2.67 eV.", "At a charge of +1, it has 3 O at 1.92 to 2.00 Å, where Sb had 3 O at 2.02 to 2.08 Å. At a charge of −1, it has 3 O at 2.02 to 2.32 Å, where Sb had 4 O at 2.02 to 2.48 Å (of which 2 O are now 2.89 to 2.96 Å away), and lies 0.8 Å off the site.", "At a charge of +1, HSE06 leaves a force of 0.8 eV/Å, net of any in the perfect cell, on an atom, so that state might gain up to some tenths of an eV by relaxing."], "on_the_method": {"known_error": "Twenty donors' levels were 0.13 eV from measured ones on average, but the eight deeper than 0.1 eV were 0.3 off and the worst 1.2."}}, "run_times": {"this_property": ["Our DFT code, r²SCAN single point (24 atoms, 24 k-points): 15 s on 4 vCPUs (AMD EPYC).", "Our DFT code, HSE06 single point (24 atoms, 24 k-points): 84 s on 16 vCPUs (AMD EPYC).", "Our DFT code, HSE06 single point with band energies (24 atoms, 24 k-points, bands at 1 k-point): 95 s on 16 vCPUs (AMD EPYC).", "Our DFT code, r²SCAN single point with band energies (24 atoms, 64 k-points, bands at 4 k-points): 27 s on 4 vCPUs (AMD EPYC).", "Our DFT code, r²SCAN DFPT Γ-point phonons, permittivity and Born charges with their ground state (24 atoms, 24 k-points, further k-points of its own for the field's response): 3.2 min on 16 vCPUs (Intel Xeon).", "Our DFT code, r²SCAN DFPT Γ-point phonons with their ground state (24 atoms, 120 k-points): 7.3 min on 16 vCPUs (Intel Xeon).", "pydefect, finite-size charge corrections, 20 runs: 2 to 4 s each on 4 vCPUs (AMD EPYC), summing to 57 s.", "Its runs, timed or not, include those on the perfect crystal, and the semilocal search for the defect's structures."]}}